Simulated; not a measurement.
{"formula": "TcO2", "space_group": "P2_1/c", "property": "infrared spectrum", "method": {"name": "r²SCAN, from the harmonic vibrations at Γ and the Born charges, with those charges from Berry phases, and with the electronic permittivity in HSE06", "program": "dft", "known_error": "In our tests of r²SCAN on 200 measured infrared and Raman lines of 41 crystals, half of the frequencies were within 1.6% and nine in ten within 7%, soft ones worst, but no intensity was compared with a measurement; none of those tests was on a magnet."}, "notes": ["In our tests HSE06's electronic permittivity was 5% below the measured one in MnO, and 7 to 25% below PBEsol+U's in four oxides.", "By symmetry, the optical modes are 9Ag + 9Bg, seen in Raman spectra alone; and 8Au + 7Bu, seen in infrared spectra alone.", "Only a few kinds of bond are examined in naming a mode's motion, so it may also stretch others.", "The lines are at their harmonic, transverse frequencies. Stability away from Γ wasn't calculated. Intensities are areas, averaged over directions and for a mole of the formula as it's written. A relative one has the largest as 100, and is null where symmetry forbids the line. Brackets give the direction of the field that is absorbed. Only the main shares of the kinetic energy are given.", "The remaining notes are on the crystal's structure and ground state.", "r²SCAN can choose the wrong magnetic order, or give one to a crystal that really has none."], "caution": "The crystal's structure or ground state is in some doubt; see the notes after the results.", "values": {"infrared_active_lines": 15, "strongest_line_cm-1": 447, "its_intensity_km_per_mol": 1203, "total_intensity_km_per_mol": 3751, "highest_polar_longitudinal_frequency_cm-1": 840, "lines": [{"frequency_cm-1": 114, "symmetry": "Ag", "relative_intensity": null, "raman_active": true, "kinetic_energy": "O 99%"}, {"frequency_cm-1": 166, "symmetry": "Bg", "relative_intensity": null, "raman_active": true, "kinetic_energy": "Tc 91%"}, {"frequency_cm-1": 185, "symmetry": "Au (∥ b)", "relative_intensity": 0, "raman_active": false, "kinetic_energy": "Tc 92%"}, {"frequency_cm-1": 188, "symmetry": "Ag", "relative_intensity": null, "raman_active": true, "kinetic_energy": "Tc 86%"}, {"frequency_cm-1": 211, "symmetry": "Ag", "relative_intensity": null, "raman_active": true, "kinetic_energy": "Tc 97%"}, {"frequency_cm-1": 212, "symmetry": "Bg", "relative_intensity": null, "raman_active": true, "kinetic_energy": "Tc 91%"}, {"frequency_cm-1": 284, "symmetry": "Bu (⊥ b)", "relative_intensity": 0, "raman_active": false, "kinetic_energy": "O 97%"}, {"frequency_cm-1": 287, "symmetry": "Au (∥ b)", "relative_intensity": 0, "raman_active": false, "kinetic_energy": "O 97%"}, {"frequency_cm-1": 312, "symmetry": "Au (∥ b)", "relative_intensity": 4, "raman_active": false, "kinetic_energy": "Tc 86%"}, {"frequency_cm-1": 312, "symmetry": "Bu (⊥ b)", "relative_intensity": 13, "raman_active": false, "kinetic_energy": "Tc 91%"}, {"frequency_cm-1": 318, "symmetry": "Bg", "relative_intensity": null, "raman_active": true, "kinetic_energy": "Tc 61%, O 39%"}, {"frequency_cm-1": 323, "symmetry": "Ag", "relative_intensity": null, "raman_active": true, "kinetic_energy": "Tc 82%, O 18%"}, {"frequency_cm-1": 335, "symmetry": "Bg", "relative_intensity": null, "raman_active": true, "kinetic_energy": "O 56%, Tc 44%"}, {"frequency_cm-1": 338, "symmetry": "Ag", "relative_intensity": null, "raman_active": true, "kinetic_energy": "O 78%, Tc 22%"}, {"frequency_cm-1": 342, "symmetry": "Au (∥ b)", "relative_intensity": 12, "raman_active": false, "kinetic_energy": "O 81%, Tc 19%"}, {"frequency_cm-1": 350, "symmetry": "Bu (⊥ b)", "relative_intensity": 10, "raman_active": false, "kinetic_energy": "O 84%, Tc 16%"}, {"frequency_cm-1": 393, "symmetry": "Bg", "relative_intensity": null, "raman_active": true, "kinetic_energy": "O 100%"}, {"frequency_cm-1": 447, "symmetry": "Bu (⊥ b)", "relative_intensity": 100, "raman_active": false, "kinetic_energy": "O 76%, Tc 24%", "motion": "stretches Tc–O"}, {"frequency_cm-1": 500, "symmetry": "Bg", "relative_intensity": null, "raman_active": true, "kinetic_energy": "O 97%", "motion": "stretches Tc–O"}, {"frequency_cm-1": 504, "symmetry": "Ag", "relative_intensity": null, "raman_active": true, "kinetic_energy": "O 97%", "motion": "stretches Tc–O"}, {"frequency_cm-1": 511, "symmetry": "Au (∥ b)", "relative_intensity": 0, "raman_active": false, "kinetic_energy": "O 93%", "motion": "stretches Tc–O"}, {"frequency_cm-1": 519, "symmetry": "Au (∥ b)", "relative_intensity": 4, "raman_active": false, "kinetic_energy": "O 99%", "motion": "stretches Tc–O"}, {"frequency_cm-1": 523, "symmetry": "Bg", "relative_intensity": null, "raman_active": true, "kinetic_energy": "O 96%"}, {"frequency_cm-1": 527, "symmetry": "Ag", "relative_intensity": null, "raman_active": true, "kinetic_energy": "O 96%"}, {"frequency_cm-1": 547, "symmetry": "Bu (⊥ b)", "relative_intensity": 8, "raman_active": false, "kinetic_energy": "O 99%"}, {"frequency_cm-1": 603, "symmetry": "Au (∥ b)", "relative_intensity": 43, "raman_active": false, "kinetic_energy": "O 92%", "motion": "stretches Tc–O"}, {"frequency_cm-1": 603, "symmetry": "Bu (⊥ b)", "relative_intensity": 38, "raman_active": false, "kinetic_energy": "O 93%", "motion": "stretches Tc–O"}, {"frequency_cm-1": 616, "symmetry": "Ag", "relative_intensity": null, "raman_active": true, "kinetic_energy": "O 97%", "motion": "stretches Tc–O"}, {"frequency_cm-1": 620, "symmetry": "Bg", "relative_intensity": null, "raman_active": true, "kinetic_energy": "O 95%", "motion": "stretches Tc–O"}, {"frequency_cm-1": 727, "symmetry": "Ag", "relative_intensity": null, "raman_active": true, "kinetic_energy": "O 98%", "motion": "stretches Tc–O"}, {"frequency_cm-1": 741, "symmetry": "Bu (⊥ b)", "relative_intensity": 47, "raman_active": false, "kinetic_energy": "O 93%", "motion": "stretches Tc–O"}, {"frequency_cm-1": 746, "symmetry": "Au (∥ b)", "relative_intensity": 33, "raman_active": false, "kinetic_energy": "O 93%", "motion": "stretches Tc–O"}, {"frequency_cm-1": 776, "symmetry": "Bg", "relative_intensity": null, "raman_active": true, "kinetic_energy": "O 100%", "motion": "stretches Tc–O"}]}, "structure": {"cell": {"a": 5.508, "b": 4.804, "c": 5.533, "beta": 117.84}, "sites": [["Tc", "4e", 0.2375, 0.0079, 0.2208], ["O", "4e", 0.1139, 0.7015, 0.3791], ["O", "4e", 0.3938, 0.1839, 0.5944]], "relaxed_in": "r²SCAN", "starting_structure": "a calculated one from the Materials Project"}, "ground_state": {"method": "r²SCAN", "program": "dft", "energy_above_hull_meV_per_atom": 0, "magnetic_order": "antiferromagnetic"}, "notes_on_the_results": {"notes": ["The Born charges, as means over directions and each element's atoms, are 4.91 for Tc and −2.45 for O. A line's dipole needn't follow from the mean Born charges, since their principal values run from 3.69 to 5.69 for Tc and from −4.04 to −0.76 for O.", "The remaining notes are on the crystal's structure and ground state.", "Without a U, the gap in r²SCAN of a compound with moments on an open d shell can be several times too narrow."]}, "run_times": {"this_property": ["r²SCAN finite-difference Γ-point phonons with their ground state (24 atoms, 150 k-points, spin-polarised): 9.7 min on 16 vCPUs (AMD EPYC).", "r²SCAN single point with Berry-phase polarisation, 19 runs (24 atoms, 224 k-points, spin-polarised): 24 to 83 s each on 16 vCPUs (AMD EPYC), summing to 22 min.", "HSE06 single point (24 atoms, 36 k-points, spin-polarised): 90 s on 16 vCPUs (AMD EPYC).", "HSE06 DFPT permittivity and Born charges with their ground state (24 atoms, 36 k-points, further k-points of its own for the field's response, spin-polarised): 8.1 min on 32 vCPUs (AMD EPYC).", "Together these used 13 vCPU-hours."]}}